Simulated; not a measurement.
{"material": "amorphous Ta₅₄Ti₃₆Bi₁₀ oxide", "nominal_atomic_percent": {"Bi": 3.11, "O": 68.94, "Ta": 16.77, "Ti": 11.18}, "how_its_cells_were_made": "The learned potential PET-MAD-S 1.6 cooled 6 melts of about 100 atoms (starting temperature 4000 to 4400 K) at 87 to 97 K/ps, with its pressure corrected to DFT's, to 45% of their starting temperature, and then to 300 K in a few ps. VASP, in r²SCAN+rVV10 without spin, then relaxed each glass's atoms and volume at 0 K. Springs kept the hot anions from pairing. So fast a quench leaves more disorder than a real glass has, and the composition may really crystallise or unmix.", "cell": "Number 5 of 6. One cell's values scatter about the glass's.", "atoms_in_the_cell": {"Bi": 4, "O": 68, "Ta": 16, "Ti": 11}, "structure": {"method": "A learned potential's quench, last relaxed in r²SCAN+rVV10 by our DFT code.", "cubic_cell_side_angstrom": 11.0, "positions_angstrom": {"Bi": [[0.41, 7.66, 10.98], [8.44, 3.07, 1.21], [2.66, 1.21, 5.37], [9.48, 2.42, 4.78]], "O": [[2.3, 3.34, 10.23], [2.1, 1.2, 0.83], [6.18, 4.04, 4.61], [3.81, 5.57, 9.4], [8.35, 4.97, 2.28], [10.44, 9.58, 4.34], [7.61, 9.3, 8.54], [8.0, 4.61, 8.06], [10.76, 4.81, 9.79], [0.22, 10.0, 7.76], [1.04, 3.79, 7.81], [1.92, 10.21, 5.67], [4.74, 0.81, 4.63], [10.28, 0.57, 2.24], [7.56, 2.64, 6.8], [0.31, 7.07, 5.58], [6.54, 0.9, 8.58], [10.98, 5.94, 2.54], [4.53, 9.23, 4.18], [10.78, 3.18, 3.17], [9.18, 8.3, 6.47], [9.94, 7.72, 9.11], [7.73, 1.68, 10.49], [7.58, 6.29, 6.19], [10.07, 5.77, 7.43], [3.76, 2.63, 7.72], [9.11, 10.93, 6.5], [3.15, 5.25, 6.63], [10.95, 1.8, 6.17], [2.86, 7.74, 5.65], [9.37, 10.82, 9.17], [4.63, 1.74, 10.61], [6.84, 9.69, 5.53], [5.77, 3.4, 9.0], [1.65, 1.13, 3.56], [5.1, 6.54, 4.49], [4.44, 7.46, 1.91], [5.8, 10.0, 2.15], [8.07, 10.0, 3.46], [2.2, 6.48, 0.64], [0.9, 4.51, 5.12], [6.45, 3.1, 1.99], [0.93, 1.21, 8.79], [5.23, 7.4, 10.62], [4.22, 1.86, 2.3], [10.85, 2.52, 0.33], [1.3, 9.72, 10.53], [10.22, 8.45, 1.7], [8.38, 10.32, 0.67], [6.16, 9.57, 10.46], [7.45, 6.77, 9.32], [9.03, 4.47, 5.26], [5.05, 7.57, 7.8], [4.28, 4.42, 0.95], [9.41, 6.41, 0.21], [3.52, 0.2, 8.75], [1.66, 6.61, 8.1], [8.95, 7.2, 3.98], [5.48, 4.77, 6.8], [2.68, 8.87, 8.23], [3.82, 3.3, 4.39], [7.41, 7.69, 1.66], [9.64, 2.38, 8.6], [1.91, 8.36, 3.32], [2.84, 5.7, 3.74], [6.98, 1.25, 3.84], [1.94, 3.52, 2.01], [8.21, 4.13, 10.33]], "Ta": [[1.17, 4.77, 3.28], [3.73, 7.66, 3.72], [9.1, 5.73, 9.31], [3.45, 2.6, 0.77], [0.9, 5.38, 6.91], [5.58, 2.5, 3.5], [7.66, 2.81, 8.79], [0.76, 1.76, 2.04], [4.36, 4.93, 5.13], [9.0, 6.64, 2.12], [1.79, 10.37, 8.91], [7.64, 10.8, 9.98], [1.04, 8.75, 4.92], [0.56, 3.09, 9.64], [6.06, 10.47, 4.02], [3.92, 6.09, 0.23]], "Ti": [[3.25, 7.38, 7.41], [7.34, 4.42, 6.21], [4.77, 1.49, 8.83], [8.71, 9.66, 5.3], [9.23, 6.47, 5.63], [9.48, 9.13, 8.12], [9.37, 10.0, 2.17], [10.37, 0.92, 7.65], [6.24, 8.02, 9.08], [4.35, 4.28, 8.16], [5.94, 8.54, 1.11]]}}, "density": {"method": "The volume that VASP's r²SCAN+rVV10 gave after the learned potential's quench.", "known_error": "It was 4% from the measured density (root mean square) in 45 oxide glasses and dense films.", "g_per_cm3": 6.67}, "thermal_conductivity": {"method": "Calculated by the harmonic theory of Allen and Feldman, in r²SCAN+rVV10 without spin, by our plane-wave PAW DFT code. That relaxed the cell's atoms again at its volume, to 0.003 eV/Å, and found its force constants by perturbation theory, at 500 eV and Γ. They were interpolated to 4×4×4 wavevectors, with the long-ranged forces of the Born charges. A mode's diffusivity sums its couplings to the others by the heat flux, and we gave that sum's delta function a Gaussian's standard deviation of 1.1 meV, which is four spacings of the lower half of the modes. The modes have Bose–Einstein statistics, and the structure is frozen at every temperature. Anharmonicity, the long free paths of sound waves, any electrons' heat and a film's interfaces are left out.", "known_error": "It usually reads low, and it failed its check on films. For about 55 bulk oxide glasses at room temperature, it gave a median 0.8 of the measured value, and 0.65 to 1.1 for eight in ten. About a quarter of those were measured as diffusivities, which we multiplied by our own heat capacities. For 19 oxide and nitride films the median was 0.8 too, but that range was 0.5 to 1.6, and it predicted the changes between one laboratory's films no better than assuming none. In–Zn and In–Ga–Zn oxides read 0.45 to 0.75, and no oxide of Hf or Zr could be checked. Other temperatures are nearly unchecked, and the cold values can be much lower still, as Si₃N₄'s was at 100 K.", "at_300_k_w_per_m_k": 0.695, "along_x_y_and_z_at_300_k_w_per_m_k": [0.688, 0.734, 0.663], "by_temperature_w_per_m_k": {"100 K": 0.341, "150 K": 0.475, "200 K": 0.572, "250 K": 0.643, "300 K": 0.695, "400 K": 0.762, "500 K": 0.801, "600 K": 0.825}}, "dielectric_response": {"method": "Perturbation theory in r²SCAN+rVV10 by our DFT code, on a shifted 2×2×2 mesh, with the ions' part from the harmonic modes at Γ. One soft mode can dominate that part in a cell.", "known_error": "These weren't themselves checked against measurements. In 356 oxide cells both constants were a median 2% above those of a method in VASP, whose static constant erred by about 25% against measured oxides. That one was 1.6 to 1.8 times too high for five of nine films with much La or Zr, and only 0.4 to 0.6 of the four highest measured constants, those of Nb₂O₅, SrTa₂O₆, LaLuO₃ and a bismuth borate.", "electronic_dielectric_constant": 4.75, "static_dielectric_constant": 21.3, "mean_born_charges_e": {"Bi": 4.51, "O": -2.57, "Ta": 6.33, "Ti": 5.06}}, "run_times": ["r²SCAN+rVV10 relaxation, perturbation theory with a field and Allen–Feldman sums in our DFT code (99 atoms): 533 s on 16 vCPUs (AMD EPYC)."]}